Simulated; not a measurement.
{"formula": "ZrTi2Al4", "space_group": "I4/mmm", "property": "relaxed structure and formation energy", "method": {"name": "r²SCAN", "program": "dft", "known_error": "On alloys and other crystals with few anions or none in our tests, it missed measured formation enthalpies by 0.05 eV per atom and volumes by 1.5% on average. Its competing phases and elements may have used any of our builds. Put on one zero, their energies agreed within 0.13 meV per atom in nine of ten, but about one magnetic run in fifty ended in another state."}, "notes": ["A learned potential took the relaxation's first steps, and DFT finished it. No distortion of lower symmetry was looked for, except any that an order of spins or orbitals brings, so the crystal may be unstable against one.", "The hull is built from a list of measured and predicted phases of these elements, in the same method. Most of those were relaxed by a learned potential and then loosely by DFT, which in a few left the potential's cell as it was.", "In our tests the cohesive energies of 22 transition metals missed by 0.4 eV per atom on average, and a compound carries its elements' errors in proportion.", "The states at the Fermi level are averaged over about 0.1 eV.", "The formation energy is relative to ω-Zr (lower in r²SCAN than its usual form), ω-Ti (lower in r²SCAN than its usual form) and fcc Al.", "Our list of phases has no other structure of this formula, so none was compared."], "caution": "Some of these results are doubtful; see the notes after them.", "values": {"formation_energy_eV_per_atom": -0.483, "energy_above_hull_meV_per_atom": 31, "cohesive_energy_eV_per_atom": 4.69, "band_gap_eV": 0.0, "states_at_fermi_level_per_eV_per_atom": 0.54, "unenhanced_sommerfeld_coefficient_mJ_per_K2_per_mol_of_atoms": 1.26, "density_g_per_cm3": 4.07, "volume_Å3_per_atom": 17.17, "magnetic_order": "antiferromagnetic", "kind_of_order_is_decided_in_this_method": false, "net_moment_μB_per_formula_unit": 0.0, "dimensions_of_bonding": 3, "is_polar": false, "nearest_neighbours_Å": {"Al–Al": 2.61, "Ti–Ti": 2.68, "Zr–Al": 2.89}, "neighbours": {"Zr": "12 Al (4 at 2.89 and 8 at 3.26 Å) and 8 Ti at 3.60 Å", "Ti": "2 Ti at 2.68 Å, 8 Al at 2.77 Å and 4 Zr at 3.60 Å", "Al": "4 Al (2 at 2.61 and 2 at 2.88 Å), 4 Ti at 2.77 Å and 3 Zr (1 at 2.89 and 2 at 3.26 Å)"}, "lowest_mixture_of_other_formulas": [{"formula": "TiAl", "space_group": "P4/mmm", "share_of_atoms": 0.571, "formation_energy_eV_per_atom": -0.444, "structure_is_from": "the Materials Project"}, {"formula": "ZrAl2", "space_group": "P6_3/mmc", "share_of_atoms": 0.429, "formation_energy_eV_per_atom": -0.607, "structure_is_from": "the Materials Project"}], "energy_above_that_mixture_meV_per_atom": 31}, "structure": {"cell": {"a": 6.691, "c": 5.37}, "sites": [["Zr", "2a", 0, 0, 0], ["Ti", "4d", 0, 0.5, 0.25], ["Al", "8h", 0.3049, 0.3049, 0]], "relaxed_in": "r²SCAN", "before_relaxation": {"source": "a calculated one from the Alexandria database", "space_group": "I4/mmm", "cell": {"a": 6.705, "c": 5.388}, "sites": [["Zr", "2a", 0, 0, 0], ["Ti", "4d", 0, 0.5, 0.25], ["Al", "8h", 0.3041, 0.3041, 0]]}}, "notes_on_the_results": {"notes": ["The relaxed crystal is itself among the listed phases, one built by analogy with a form of ZrTi₂Ga₄.", "The magnetic order is undecided, since the lowest states are too close to rank with confidence. DFT often gives a metal weak moments that the real one lacks, so this one's may not be real.", "In its magnetic order, a distortion strains the crystal by up to 0.5% and shifts atoms by up to 0.02 Å, which is averaged out in the structure that is given."]}, "run_times": {"relaxation_and_ground_state": ["The learned potential PET-MAD, first guess at the structure, which DFT may not use (7 atoms): 15 s on 4 vCPUs (AMD EPYC).", "r²SCAN single point, 8 runs: from 6 s (7 atoms, 256 k-points, light settings) to 27 s (14 atoms, 128 k-points, spin-polarised, light settings) on 4 vCPUs (AMD EPYC), summing to 2.1 min.", "r²SCAN single point, 9 runs (spin-polarised): from 9 s (14 atoms, 128 k-points, light settings) to 22 s (14 atoms, 384 k-points) on 16 vCPUs (AMD EPYC), summing to 2.1 min.", "r²SCAN relaxation, 5 runs (spin-polarised): from 11 s (7 atoms, 7×7×7 k-mesh, 5 steps) to 29 s (14 atoms, 384 k-points, 5 steps) on 16 vCPUs (AMD EPYC), summing to 1.9 min.", "r²SCAN single point, 2 runs (spin-polarised, light settings): 31 s (7 atoms, 256 k-points) and 39 s (14 atoms, 128 k-points) on 4 vCPUs (AMD EPYC).", "r²SCAN single point with band energies (14 atoms, 384 k-points, bands at 242 k-points, spin-polarised): 48 s on 16 vCPUs (AMD EPYC).", "Together these used 90 vCPU-minutes."]}}